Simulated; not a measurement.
{"formula": "NH4ZnBP2O8", "space_group": "P-1", "property": "band gap", "method": {"name": "HSE06, without phonons or spin–orbit coupling, but for the values that name the coupling", "program": "dft"}, "notes": ["Coordinates of k are in the reciprocal axes of the conventional cell."], "values": {"band_gap_eV": 6.97, "gap_type": "indirect", "valence_top_at": "zone-boundary point k = (0, 0, 0.5)", "conduction_bottom_at": "Γ", "least_direct_gap_eV": 7.02, "least_direct_gap_at": "Γ", "band_gap_with_spin_orbit_eV": 6.97}, "structure": {"cell": {"a": 7.424, "b": 7.671, "c": 7.788, "alpha": 61.31, "beta": 77.01, "gamma": 64.89}, "sites": [["N", "2i", 0.2332, 0.3847, 0.2566], ["H", "2i", 0.1043, 0.5047, 0.2644], ["H", "2i", 0.2281, 0.3497, 0.1463], ["H", "2i", 0.2516, 0.248, 0.3861], ["H", "2i", 0.3506, 0.4342, 0.2301], ["Zn", "2i", 0.3076, 0.7479, 0.5458], ["B", "2i", 0.1962, 0.0826, 0.9992], ["P", "2i", 0.0382, 0.089, 0.7004], ["P", "2i", 0.4732, 0.2724, 0.8338], ["O", "2i", 0.0545, 0.084, 0.1661], ["O", "2i", 0.0818, 0.1748, 0.825], ["O", "2i", 0.1099, 0.7164, 0.4498], ["O", "2i", 0.2277, 0.9889, 0.6034], ["O", "2i", 0.2907, 0.2293, 0.9701], ["O", "2i", 0.3396, 0.8678, 0.0353], ["O", "2i", 0.4407, 0.5024, 0.7791], ["O", "2i", 0.4919, 0.2208, 0.6652]], "relaxed_in": "r²SCAN", "starting_structure": "a calculated one from the Materials Project"}, "ground_state": {"method": "r²SCAN", "program": "dft", "energy_above_hull_meV_per_atom": 0, "band_gap_eV": 5.66, "magnetic_order": "none"}, "notes_on_the_results": {"notes": ["Spin–orbit coupling doesn't change the gap in r²SCAN on this structure, and so is taken not to change HSE06's."], "on_the_method": {"known_error": "In our tests on 19 crystals other than halides to which it gave over 6 eV, HSE06 missed the measured gap, mostly an edge of absorption, by 0.65 eV on average, and was usually too narrow."}}, "run_times": {"this_property": ["HSE06 single point with band energies (34 atoms, 3×3×3 k-mesh, bands at 7 k-points): 39 s on 16 vCPUs (AMD EPYC).", "r²SCAN+SOC single point with band energies (34 atoms, 3×3×3 k-mesh, with a search for the band edges over many further k-points): 20 s on 16 vCPUs (AMD EPYC).", "Together these used 16 vCPU-minutes.", "Of these, the runs added for a study of the band edges with spin–orbit coupling (methods run: r²SCAN+SOC) used 5.3 vCPU-minutes.", "A calculation may also rest on runs that weren't added for it."]}}